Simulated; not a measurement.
{"film": "RuSi", "face": "CsCl-type RuSi(110)", "precursor": "Ru(EtCp)2", "co_reactants": ["SiH4", "H2"], "abbreviations": {"EtCpH": "1-ethylcyclopentadiene, C7H10", "EtCp": "ethylcyclopentadienyl, C7H9"}, "about": "A calculated cycle of thermal atomic layer deposition (ALD), in growth on one face of the film itself, so it says nothing of nucleation on another material. Its values are calculated, and use a measurement only where they say so. The precursor and the process may never have been tried, and volatility wasn't calculated. * marks an adsorbed species, (g) a gas and (s) a solid. Formulas show which atoms are joined, and no multiple bonds.", "caveat": "In rev-vdW-DF2's tests of this slab with Cl, CO and an adatom, a finer k-mesh than the energies' moved an energy of adsorption by up to 0.03 eV (1.5%), a wider cell (where the site was the same) by 0.02 eV (1.1%), and more held layers by 0.04 eV (2.2%), where the percentages are of those energies' mean size. The film is taken to be this form of the crystal, though it may grow in another, or be amorphous.", "series": ["Thermal ALD on CsCl-type RuSi(110) with SiH4 and then H2, in which the metal's precursor changes", "Thermal ALD on CsCl-type RuSi(110) from Ru(EtCp)2, in which the co-reactant changes", "Thermal ALD from Ru(EtCp)2 and SiH4 and then H2, in which the film or its face changes"], "conditions": "Ru(EtCp)2 at 10 Pa for 2 s, then SiH4 at 100 Pa for 10 s, then H2 at 100 Pa for 10 s, each followed by 5 s in vacuum.", "method": {"slab": "The slab was cut from the crystal at rev-vdW-DF2's lattice (a = 2.931 Å), and is 6.3 Å thick, with its lowest 50% of atoms held and Ru and Si outermost. In rev-vdW-DF2 it had the lowest surface energy of 8 endings of 5 low-index faces that aren't polar, each in its smallest cell, at chemical potentials midway between those of the film's equilibria with its two neighbouring solids.", "dft": "Plane-wave PAW DFT in our DFT code. Each adsorbed fragment and each step was calculated alone on a slab about 11 to 14 Å wide. Learned potentials proposed poses and paths, and rev-vdW-DF2 gave the structures and the adsorbates' harmonic vibrations. r²SCAN+rVV10, optB88-vdW and RPBE are single points on those. optB88-vdW is close kin to rev-vdW-DF2, so their agreement shows little. RPBE has no dispersion, and can leave a molecule unbound on those structures, which acts as a false barrier to its landing, so its kinetics means little for bulky precursors.", "network": "The steps were listed by rule: the loss of each ligand, the scissions of small fragments, chosen transfers of H and of ligands, and the ways to volatile products. A step outside that list may be faster. A metal complex or silane that any of our cycles doses is taken only in the pose in which it lands, even where a step makes it on the face. Some have a form that is lower by 0.2 to about 2 eV, so such a step can be far too slow. A larger ligand breaks down only by the one or two routes that a rough search with the learned potential PET-MAD found easiest, and takes H in one order. That choice matters: for one Ru precursor, adding other cycles' carbon fragments cut the growth 7 to 600 times, and the precursor's own deposition thousands of times.", "rates": "Harmonic transition-state theory, on the adsorbates' own modes less a saddle's lowest, with those under 50 cm⁻¹ raised to that, and ideal gases with their full entropy. There's no tunnelling, and equivalent paths count once. Diffusion and a molecule's landing in its adsorbed state are assumed to have no barrier. An atom joins or leaves a solid, with no barrier, as a bare adatom. On a flat face a lone one usually lies well above the solid, so the last ligand may leave more easily at a real step or island. A metal atom can also do so with one of the face's O, as at a kink, and in a further run with one halogen. Either can give etching, which may or may not be real. Where DFT's layers of a compound film's own elements, or of Al or Zn, gather into islands, atoms also pass straight between those and the solids, which can speed etching as well as growth, though a step's values are a lone adatom's. Other atoms first have to leave theirs.", "simulation": "Our own mean-field rate equations, with 15 sites a nm² and nothing fitted to measurements, ran from the clean face for up to 100 cycles. Residues can go on building up for thousands, so even a growth that isn't marked as still changing may later fall, or stop. By-products never return, one with a metal, Si or B but no C or H leaves no faster than its vapour pressure in that functional allows (where it isn't also a reactant, and the calculated solids and 100 Pa of O2 can make it up; RPBE's is often many powers of ten above the others', and can give false etching), and the face keeps its structure. In a cycle, residues stay on top and block the face, and a solid that their chemical potentials favour is only noted. The precursor was also run by itself, on the steps that all its cycles on this face share, and once more with its metal's carbides, nitrides, oxides and phosphides free to grow and one atomic layer of the film within reach. Any carbon of its own can also become graphite, with no barrier, in a third such run, and in no other. In those three its own O, and its N except on a nitride, are crowded as its other fragments are. No other solid has a surface of its own, so the model can miss the growth of an oxide that ends a real window. The cycles ended sooner only where they repeated exactly, or were very slow to integrate. Any others are marked as still changing if their deposit varied by over 5% plus 0.005 atoms a nm² in the last 30, unless they swing. A swing's mean can depend on the time steps. The metal and each calculated compound of the film's two elements can grow, with no barrier to nucleation or to mixing, though a bare metal atom reaches a compound only through its pure solid, and one atomic layer of the earlier film can react in each cycle, or in the whole of a reactant's run by itself. Many windows rest on that depth. Si or B that nothing takes up stays adsorbed, so its dose limits itself by assumption. Bare foreign adatoms that are under 1e-20 a site name no solid, unless the face also holds islands of them, or bare carbon chains.", "crowding": "A fragment's binding weakens as in DFT's layers of it, or of one with the same two or more atoms other than H, and steeply beyond the densest, which a small cell can make too sharp for a large ligand. Any other, and NH3, is raised by the layer's spreading pressure times its van der Waals footprint, and if it's volatile by at most its binding. Any attraction in DFT's layers is left out, unless single atoms gather into islands. A gas with a calculated vapour pressure counts as volatile above 1e-4 Pa, a sharp switch that can itself start or stop the growth. Only this cycle's own layers lend their curves, so another cycle on this face may crowd the same fragment differently. A molecule that may lie on top of the layer takes almost no room, so one that evaporates slowly can pile up past a layer. A metal complex's saddle is raised as its reactants are, and any other by the mean of its two sides. There are no hydrogen bonds between unlike species, so NH3 and H2O are hindered too much. In 5678 of our rev-vdW-DF2 calculations of a fragment or a saddle in a layer of another, made after this rule was chosen, the mean rise was 0.52 eV, and 0.80 eV by this rule, whose mean error was 0.50 eV (77% of the rises' mean size). 40% of those layers were of O, CO, Cl or F, and 75% on pure metals. A full layer can jam, since a step's products need their whole size in it, which can give a false lack of growth. Growth can be very sensitive to those sizes: making one residue 7% smaller cut one cycle's a hundredfold, and giving fragments that differ only in H their own sizes, in place of one, moved some onsets by over 200 K, in several functionals alike. The model also assumes that H crowds only H, that bare metal atoms crowd only each other, that a co-reactant's own O, N, halogen, Si, B, Al or Zn species crowd only each other (but for O beside a halide or oxide precursor), and that all the rest crowd each other. In DFT's layers those groups do crowd each other. The assumption stands in for a real layer's defects and for reactions on top of it, so the groups' amounts can add up to more than a real face holds. One further run has a single group. Where a layer was calculated in two cells, and its lone fragment binds more strongly in the wider one than in the narrower, that gain is left out, as is any smaller repulsion."}, "checks_against_measurements": ["This model missed our pass mark against published processes (70% of each outcome right, and temperatures within 50 K, better than guessing their median and 75% in order). So did an earlier version, whose cases guided its changes. It ran at its own doses, on flat faces, and is fitted to no case, but wasn't built blind to any. Growth counted, self-limited or not, at any temperature that the paper tried, unless one foreign solid stayed favoured. The figures are rev-vdW-DF2's. Its new cases are too few for a pass. Of 6 processes that grew the metal, it grew it in 3, but all of those are just old cases with one more dose. In 6 that grew an oxide or a nitride, it grew no metal, but nothing else either. For 7 precursors, its temperatures of decomposition were a mean 219 K from the published ones (42% of the absolute temperature; +162 K with its sign), or 120 K (23%; +40 K) if their carbon can become graphite, against 85 K for guessing their median. Many of the published ones are only upper bounds, and one is disputed. On the old cases, which are no test of the changes, it grew the metal in 19 of the 24 that did (RPBE in 4, and rev-vdW-DF2 in 2 if every adsorbate crowds every other), and wrongly in 3 of the 11 that didn't. It was off by 78 K (16%; +58 K) in 18 lowest reported temperatures of growth, against 47 K for guessing, and by 267 K (50%; +255 K) in 8 of decomposition, or 126 K (24%; +37 K) with graphite, against 86 K. Temperatures outside 50 to 650 °C count as those ends, and without graphite 9 of the 15 precursors didn't decompose below 650 °C. Most of the processes that grew the metal burn the ligands of Ru, Rh or Ir, and none confirms the model's growth from a chloride, or of a silicide or an aluminide.", "Against the tabulated enthalpies of 26 whole reactions of 12 precursors (halides, carbonyls and RuO₄), for each molecule of precursor, the mean absolute error was 1.57 eV (47% of the mean size) in rev-vdW-DF2, 1.59 (47%) in r²SCAN+rVV10, 1.94 (57%) in optB88-vdW and 1.76 (52%) in RPBE. Every one was too far uphill in every method, so the methods' spread doesn't show this error. VASP repeated three of them in all but RPBE, and was a further 0.05 to 0.36 eV uphill (2% to 13% of the error). In rev-vdW-DF2, 93 differences between them of over 0.3 eV (5.1 on average) were 15% off, and 95% had the right sign. So rev-vdW-DF2 missed our pass mark (0.5 eV and 15%). For 3 that burn two precursors' ligands, the mean absolute error was 5.53 eV (8.9% of the mean size) in rev-vdW-DF2, 4.46 (7.1%) in r²SCAN+rVV10, 5.67 (9.1%) in optB88-vdW and 4.88 (7.8%) in RPBE. So rev-vdW-DF2 missed our pass mark (the same).", "Against 15 barriers of small molecules on Ru, Rh, Ir and NiAl, derived from measurements (three are those of functionals that match molecular beams, one of them RPBE), the mean absolute error was 0.41 eV (46% of the mean size) in rev-vdW-DF2, 0.50 (55%) in r²SCAN+rVV10, 0.35 (39%) in optB88-vdW and 0.16 (18%) in RPBE. On average rev-vdW-DF2 put the 7 from the gas 0.56 eV (77%) too low, the 5 splittings on the surface 0.29 eV (31%) too low and the 3 recombinations 0.28 eV (22%) too high. In rev-vdW-DF2, 29 differences between them of over 0.2 eV (0.87 on average) were 58% off, and 86% had the right sign. So rev-vdW-DF2 missed our pass mark (0.2 eV and 25%, with differences under 50% off and 85% right in sign). RPBE met it. Trends between faces are barely tested. No measured case had a halogen, a precursor or a large ligand, or was on Mo or a silicide.", "Against 9 binding energies of H, O and small molecules on Ru, Rh and Ir, derived from measurements, the mean absolute error was 0.33 eV (29% of the mean size) in rev-vdW-DF2, 0.49 (43%) in r²SCAN+rVV10, 0.33 (29%) in optB88-vdW and 0.29 (25%) in RPBE. In rev-vdW-DF2, all of them were too strong. RPBE's error is mostly that of NH₃ and two alkanes, which it binds too weakly or not at all. In rev-vdW-DF2, 7 differences between them of over 0.2 eV (0.61 on average) were 25% off, and 100% had the right sign. So rev-vdW-DF2 missed our pass mark (0.2 eV and 25%, with differences under 50% off and 85% right in sign). Trends between faces are barely tested. No measured case had a halogen, a precursor or a large ligand, or was on Mo or a compound."], "this_network": {"fragments": 58, "steps": {"with a saddle": 71, "with an estimated top": 2}, "layers": 11}, "how_steps_are_given": "Each functional's list is the reaction energy and the barrier (electronic, in eV), and log10 of the rate constant per second at 200, 300 and 400 °C. All are for the bare face, and count from reactants that lie apart, so crowding changes them. A rate is the constant times each reactant's coverage, and a landing's is for one site at its dose's pressure. The bonds and the prefactor are rev-vdW-DF2's, and the prefactor goes with the electronic barrier at 300 °C. The lists of fastest steps rank only scissions, chosen transfers and desorption, and not additions or most other reverse steps, which may be faster.", "cycle": {"simulation": "rev-vdW-DF2's at 400 °C", "outcome": "self-limited growth, off the film's composition, with solid SiC favoured", "its last cycle's balance for each Ru atom, to two figures, without traces but with side reactions, which an endless supply of gas can make huge": "Ru(EtCp)2(g) + 1.5 SiH4(g) → 0.5 Ru2Si3(s) + 1.3 cyclo[C(CHCH3)CHCHCHCH](g) + 1.3 C2H4(g) + 0.055 H2(g) + 2 CH4(g)", "route": "One closed route along that cycle's net flows, for one unit of Ru2Si3. Others run beside it, so its net reaction needn't be the balance. On balance this route takes up no H2.", "net": {"reaction": "2 Ru(EtCp)2(g) + 3 SiH4(g) → Ru2Si3(s) + 8/3 cyclo[C(CHCH3)CHCHCHCH](g) + 8/3 C2H4(g) + 4 CH4(g)", "electronic energy, and free energy at 200, 300 and 400 °C with each gas at 1 bar, in eV": {"rev-vdW-DF2": [-3.49, -6.6, -7.32, -8.04], "r²SCAN+rVV10": [-3.49, -6.59, -7.32, -8.03], "optB88-vdW": [-3.26, -6.36, -7.09, -7.8], "RPBE": [-4.42, -7.52, -8.25, -8.96]}, "agreement": "The functionals agree on the sign at 300 °C, where they differ by up to 1.16 eV, or 15% of its mean size.", "by_other_methods": {"about": "Enthalpy at 298 K, partly from measurement. The gases and the solid's free atoms are in each method, in Gaussians, with rev-vdW-DF2's vibrations. The atoms condense by their elements' measured enthalpies of sublimation (CRC Handbook, 2000), and a compound forms from its elements in rev-vdW-DF2. It has no spin–orbit coupling, whose lowering of a heavy atom would put deposition further downhill. No rate or simulation uses it. Against the tabulated enthalpies of 12 reductions of gaseous halides and oxides by H₂, the mean absolute error was 0.46 eV (20% of the mean size) in ωB97M-V, 0.55 (23%) in ωB97M(2) and 0.35 (15%) in CCSD(T). So ωB97M-V missed our pass mark (0.5 eV and 15%). On the 26 reactions by which the slabs' methods were checked, the mean absolute error was 0.72 eV (21% of the mean size) in ωB97M-V, 0.85 (25%) in ωB97M(2) and 0.32 (9.4%) in CCSD(T). On the 3 that burn ligands, the mean absolute error was 1.68 eV (2.7% of the mean size) in ωB97M-V, 1.68 (2.7%) in ωB97M(2) and 0.32 (2.1%) in CCSD(T) (on the 1 that gave a value). No scored case had Rh or Ir.", "enthalpy_at_25_°C_eV": {"CCSD(T)": -2.59, "ωB97M-V": -2.85, "ωB97M(2)": -1.44}}}, "doses": [{"dose": "Ru(EtCp)2", "sum": "2 Ru(EtCp)2(g) + Si* → 1/3 Ru2Si3(s) + 4/3 Ru(cyclo[C(CHCH3)CHCHCHCH])* + 8/3 cyclo[C(CHCH3)CHCHCHCH](g) + 2 H2(g)", "steps": [{"step": "Ru(EtCp)2(g) → Ru(EtCp)2*", "times": "2", "rev-vdW-DF2": [-0.9, 0.0, 3.7, 3.6, 3.6], "r²SCAN+rVV10": [-1.07, 0.0, 3.7, 3.6, 3.6], "optB88-vdW": [-1.03, 0.0, 3.7, 3.6, 3.6], "RPBE": [0.54, 0.54, -7.1, -5.9, -5.0]}, {"step": "Ru(EtCp)2* → Ru(cyclo[C(CHCH3)CHCHCHCH])(EtCp)* + H*", "times": "2", "rev-vdW-DF2": [0.26, 0.84, 4.8, 6.1, 7.0], "r²SCAN+rVV10": [0.27, 0.87, 4.5, 5.8, 6.8], "optB88-vdW": [0.39, 0.94, 3.6, 5.2, 6.2], "RPBE": [1.62, 1.62, -2.6, 0.1, 2.0], "bonds_at_the_saddle": "C–H 1.72 Å", "log10_prefactor": 13.4}, {"step": "Ru(cyclo[C(CHCH3)CHCHCHCH])(EtCp)* → Ru(EtCp)* + cyclo[C(CHCH3)CHCHCHCH]*", "times": "2", "rev-vdW-DF2": [-0.86, 0.19, 10.8, 11.2, 11.5], "r²SCAN+rVV10": [-0.87, 0.25, 10.2, 10.8, 11.1], "optB88-vdW": [-0.84, 0.15, 11.3, 11.7, 11.9], "RPBE": [-1.28, 0.05, 12.3, 12.5, 12.6], "bonds_at_the_saddle": "Ru–C 2.90 Å", "log10_prefactor": 13.0}, {"step": "Ru(EtCp)* → Ru(cyclo[C(CHCH3)CHCHCHCH])* + H*", "times": "2", "rev-vdW-DF2": [0.49, 1.09, 2.7, 4.5, 5.7], "r²SCAN+rVV10": [0.53, 1.19, 1.7, 3.6, 5.0], "optB88-vdW": [0.59, 1.11, 2.5, 4.3, 5.6], "RPBE": [0.88, 1.28, 0.7, 2.8, 4.3], "bonds_at_the_saddle": "C–H 1.94 Å", "log10_prefactor": 14.1}, {"step": "Ru(cyclo[C(CHCH3)CHCHCHCH])* → Ru* + cyclo[C(CHCH3)CHCHCHCH]*", "times": "2/3", "rev-vdW-DF2": [1.42, 2.03, -7.8, -4.1, -1.5], "r²SCAN+rVV10": [1.38, 2.04, -8.0, -4.2, -1.6], "optB88-vdW": [1.38, 1.94, -6.9, -3.4, -0.9], "RPBE": [1.5, 2.21, -9.8, -5.7, -2.9], "bonds_at_the_saddle": "Ru–C 2.86 Å", "log10_prefactor": 13.7}, {"step": "cyclo[C(CHCH3)CHCHCHCH]* → cyclo[C(CHCH3)CHCHCHCH](g)", "times": "8/3", "rev-vdW-DF2": [1.72, 1.72, 0.8, 3.8, 5.9], "r²SCAN+rVV10": [1.85, 1.85, -0.6, 2.7, 5.0], "optB88-vdW": [1.61, 1.61, 2.0, 4.8, 6.7], "RPBE": [0.13, 0.13, 13.0, 13.1, 13.1], "log10_prefactor": 18.9}, {"step": "2 H* → H2*", "times": "2", "rev-vdW-DF2": [0.1, 0.2, 10.9, 11.2, 11.5], "r²SCAN+rVV10": [0.07, 0.17, 11.2, 11.5, 11.7], "optB88-vdW": [0.12, 0.24, 10.4, 10.8, 11.2], "RPBE": [0.05, 0.16, 11.3, 11.6, 11.8], "bonds_at_the_saddle": "H–H 1.32 Å", "log10_prefactor": 12.9}, {"step": "H2* → H2(g)", "times": "2", "rev-vdW-DF2": [0.35, 0.35, 11.5, 12.1, 12.4], "r²SCAN+rVV10": [10.1, 10.9, 11.4], "optB88-vdW": [0.26, 0.26, 12.5, 12.8, 13.1], "RPBE": [0.13, 0.13, 13.0, 13.1, 13.1], "log10_prefactor": 15.1}, {"step": "Ru* → Ru(s)", "times": "2/3", "reaction_energy_eV": {"rev-vdW-DF2": -1.86, "r²SCAN+rVV10": -1.65, "optB88-vdW": -1.77, "RPBE": -1.63}}, {"step": "2/3 Ru(s) + Si* → 1/3 Ru2Si3(s)", "reaction_energy_eV": {"rev-vdW-DF2": -1.12, "r²SCAN+rVV10": -1.31, "optB88-vdW": -1.09, "RPBE": -1.26}}]}, {"dose": "SiH4", "sum": "4/3 Ru(cyclo[C(CHCH3)CHCHCHCH])* + 3 SiH4(g) → 2/3 Ru2Si3(s) + 4/3 cyclo[C(CCH2)CCHCHCH]* + 8 H2(g) + Si*", "steps": [{"step": "Ru(cyclo[C(CHCH3)CHCHCHCH])* → Ru* + cyclo[C(CHCH3)CHCHCHCH]*", "times": "4/3", "values": "as above"}, {"step": "cyclo[C(CHCH3)CHCHCHCH]* → cyclo[C(CHCH2)CHCHCHCH]* + H*", "times": "4/3", "rev-vdW-DF2": [0.15, 0.83, 5.1, 6.4, 7.4], "r²SCAN+rVV10": [0.16, 0.86, 4.8, 6.2, 7.1], "optB88-vdW": [0.2, 0.91, 4.2, 5.7, 6.7], "RPBE": [0.44, 1.08, 2.4, 4.2, 5.5], "bonds_at_the_saddle": "C–H 1.68 Å", "log10_prefactor": 13.7}, {"step": "cyclo[C(CHCH2)CHCHCHCH]* → cyclo[C(CCH2)CHCHCHCH]* + H*", "times": "4/3", "rev-vdW-DF2": [0.42, 1.26, 1.3, 3.4, 4.9], "r²SCAN+rVV10": [0.32, 1.33, 0.6, 2.8, 4.4], "optB88-vdW": [0.56, 1.44, -0.6, 1.8, 3.5], "RPBE": [0.7, 1.46, -0.8, 1.6, 3.4], "bonds_at_the_saddle": "C–H 1.74 Å", "log10_prefactor": 14.5}, {"step": "cyclo[C(CCH2)CHCHCHCH]* → cyclo[C(CCH2)CCHCHCH]* + H*", "times": "4/3", "rev-vdW-DF2": [-0.07, 0.93, 5.1, 6.7, 7.8], "r²SCAN+rVV10": [-0.1, 1.05, 3.9, 5.7, 6.9], "optB88-vdW": [-0.15, 0.91, 5.4, 6.9, 8.0], "RPBE": [-0.15, 0.79, 6.6, 7.9, 8.8], "bonds_at_the_saddle": "C–H 1.67 Å", "log10_prefactor": 14.9}, {"step": "SiH4(g) → SiH4*", "times": "3", "rev-vdW-DF2": [-1.57, 0.0, 5.2, 5.1, 5.1], "r²SCAN+rVV10": [-1.78, 0.0, 5.2, 5.1, 5.1], "optB88-vdW": [-1.37, 0.0, 5.2, 5.1, 5.1], "RPBE": [-0.94, 0.0, 5.2, 5.1, 5.1]}, {"step": "SiH4* → SiH3* + H*, with no saddle by assumption", "times": "3", "note": "Many starts of SiH4* fell apart as they relaxed on the learned potential PET-MAD, so the simulation lets it split and rejoin with no saddle, beside any path that has one. DFT didn't test that.", "reaction_energy_eV": {"rev-vdW-DF2": 0.0, "r²SCAN+rVV10": 0.05, "optB88-vdW": -0.03, "RPBE": 0.03}}, {"step": "SiH3* → SiH2* + H*", "times": "3", "rev-vdW-DF2": [0.3, 0.61, 7.8, 8.9, 9.6], "r²SCAN+rVV10": [0.36, 0.72, 6.7, 7.9, 8.8], "optB88-vdW": [0.3, 0.64, 7.5, 8.6, 9.4], "RPBE": [0.33, 0.67, 7.2, 8.4, 9.2], "bonds_at_the_saddle": "Si–H 3.53 Å", "log10_prefactor": 14.2}, {"step": "SiH2* → SiH* + H*", "times": "3", "rev-vdW-DF2": [0.11, 0.44, 9.3, 10.0, 10.5], "r²SCAN+rVV10": [0.06, 0.43, 9.4, 10.1, 10.6], "optB88-vdW": [0.2, 0.55, 8.2, 9.1, 9.7], "RPBE": [0.21, 0.57, 8.0, 9.0, 9.6], "bonds_at_the_saddle": "Si–H 3.46 Å", "log10_prefactor": 13.9}, {"step": "SiH* → Si* + H*", "times": "3", "rev-vdW-DF2": [0.17, 0.42, 9.6, 10.3, 10.8], "r²SCAN+rVV10": [0.28, 0.58, 8.0, 9.0, 9.7], "optB88-vdW": [0.19, 0.46, 9.2, 9.9, 10.5], "RPBE": [0.26, 0.51, 8.6, 9.5, 10.1], "bonds_at_the_saddle": "Si–H 2.82 Å", "log10_prefactor": 14.0}, {"step": "2 H* → H2*", "times": "8", "values": "as above"}, {"step": "H2* → H2(g)", "times": "8", "values": "as above"}, {"step": "Ru* → Ru(s)", "times": "4/3", "values": "as above"}, {"step": "2/3 Ru(s) + Si* → 1/3 Ru2Si3(s)", "times": "2", "values": "as above"}]}, {"dose": "H2", "sum": "4/3 cyclo[C(CCH2)CCHCHCH]* + 10 H2(g) → 8/3 C2H4(g) + 4 CH4(g)", "steps": [{"step": "cyclo[C(CCH2)CCHCHCH]* → cyclo[CCCHCHCH]* + CH2C*", "times": "4/3", "rev-vdW-DF2": [0.99, 1.66, -3.7, -0.7, 1.4], "r²SCAN+rVV10": [1.02, 1.79, -5.2, -1.9, 0.4], "optB88-vdW": [0.99, 1.65, -3.7, -0.6, 1.5], "RPBE": [0.78, 1.56, -2.7, 0.1, 2.1], "bonds_at_the_saddle": "C–C 2.15 Å", "log10_prefactor": 13.9}, {"step": "cyclo[CCCHCHCH]* → CCHCHCHC*", "times": "4/3", "rev-vdW-DF2": [-0.08, 0.85, 4.6, 6.1, 7.2], "r²SCAN+rVV10": [-0.03, 0.88, 4.3, 5.8, 6.9], "optB88-vdW": [-0.06, 0.93, 3.7, 5.4, 6.6], "RPBE": [0.28, 0.95, 3.6, 5.3, 6.5], "bonds_at_the_saddle": "C–C 1.87 Å", "log10_prefactor": 13.6}, {"step": "CCHCHCHC* → CHCHCHC* + C*", "times": "4/3", "rev-vdW-DF2": [0.76, 1.66, -4.5, -1.4, 0.7], "r²SCAN+rVV10": [0.6, 1.72, -5.1, -2.0, 0.2], "optB88-vdW": [0.78, 1.65, -4.3, -1.3, 0.8], "RPBE": [1.1, 1.73, -5.2, -2.0, 0.2], "bonds_at_the_saddle": "C–C 2.41 Å", "log10_prefactor": 13.2}, {"step": "CHCHCHC* → CHCHC* + CH*", "times": "4/3", "rev-vdW-DF2": [0.31, 1.54, -2.5, 0.2, 2.1], "r²SCAN+rVV10": [0.36, 1.6, -3.2, -0.3, 1.7], "optB88-vdW": [0.23, 1.63, -3.5, -0.6, 1.5], "RPBE": [0.34, 1.57, -2.8, 0.0, 1.9], "bonds_at_the_saddle": "C–C 2.14 Å", "log10_prefactor": 13.7}, {"step": "CHCHC* → CHC* + CH*", "times": "4/3", "rev-vdW-DF2": [0.96, 1.49, -1.6, 1.1, 2.9], "r²SCAN+rVV10": [0.94, 1.5, -1.7, 1.0, 2.9], "optB88-vdW": [1.07, 1.61, -2.8, 0.1, 2.1], "RPBE": [1.08, 1.64, -3.2, -0.2, 1.8], "bonds_at_the_saddle": "C–C 2.09 Å", "log10_prefactor": 14.2}, {"step": "H2(g) → H2*", "times": "10", "rev-vdW-DF2": [-0.35, 0.0, 5.8, 5.7, 5.7], "r²SCAN+rVV10": [0.0, 5.8, 5.7, 5.7], "optB88-vdW": [-0.26, 0.0, 5.8, 5.7, 5.7], "RPBE": [-0.13, 0.0, 4.9, 4.8, 4.8]}, {"step": "H2* → 2 H*", "times": "10", "rev-vdW-DF2": [-0.1, 0.09, 12.7, 12.8, 12.8], "r²SCAN+rVV10": [-0.07, 0.09, 12.7, 12.8, 12.8], "optB88-vdW": [-0.12, 0.12, 12.4, 12.5, 12.6], "RPBE": [-0.05, 0.1, 12.6, 12.7, 12.8], "bonds_at_the_saddle": "H–H 1.32 Å", "log10_prefactor": 13.6}, {"step": "CHC* + H* → CH2C*", "times": "4/3", "rev-vdW-DF2": [-0.85, 0.59, 6.3, 7.4, 8.2], "r²SCAN+rVV10": [-0.84, 0.6, 6.2, 7.3, 8.1], "optB88-vdW": [-0.92, 0.62, 5.9, 7.1, 7.9], "RPBE": [-0.91, 0.6, 6.2, 7.3, 8.1], "bonds_at_the_saddle": "C–H 1.62 Å", "log10_prefactor": 12.6}, {"step": "CH2C* + H* → CH2CH*", "times": "8/3", "rev-vdW-DF2": [-0.04, 0.21, 10.4, 10.8, 11.1], "r²SCAN+rVV10": [-0.1, 0.21, 10.5, 10.9, 11.1], "optB88-vdW": [-0.03, 0.25, 10.0, 10.4, 10.8], "RPBE": [-0.08, 0.21, 10.4, 10.8, 11.1], "bonds_at_the_saddle": "C–H 1.62 Å", "log10_prefactor": 12.7}, {"step": "CH2CH* + H* → C2H4*", "times": "8/3", "rev-vdW-DF2": [-0.3, 0.6, 6.5, 7.6, 8.5], "r²SCAN+rVV10": [-0.23, 0.73, 5.0, 6.5, 7.5], "optB88-vdW": [-0.39, 0.62, 6.3, 7.5, 8.3], "RPBE": [-0.57, 7.8, 8.7, 9.4], "bonds_at_the_saddle": "C–H 1.70 Å", "log10_prefactor": 12.9}, {"step": "C2H4* → C2H4(g)", "times": "8/3", "rev-vdW-DF2": [0.98, 0.98, 6.7, 8.3, 9.5], "r²SCAN+rVV10": [1.08, 1.08, 5.6, 7.4, 8.7], "optB88-vdW": [0.92, 0.92, 7.3, 8.8, 9.9], "RPBE": [0.29, 0.29, 13.0, 13.1, 13.1], "log10_prefactor": 17.0}, {"step": "C* + H* → CH*", "times": "4/3", "rev-vdW-DF2": [-0.42, 0.66, 6.1, 7.3, 8.1], "r²SCAN+rVV10": [-0.34, 0.83, 4.3, 5.8, 6.9], "optB88-vdW": [-0.44, 0.55, 7.2, 8.2, 9.0], "RPBE": [-0.61, 0.58, 6.9, 8.0, 8.7], "bonds_at_the_saddle": "C–H 1.75 Å", "log10_prefactor": 13.1}, {"step": "CH* + H* → CH2*", "times": "4", "rev-vdW-DF2": [-0.05, 0.19, 10.6, 11.0, 11.3], "r²SCAN+rVV10": [-0.11, 0.18, 10.7, 11.1, 11.3], "optB88-vdW": [-0.05, 0.22, 10.3, 10.7, 11.0], "RPBE": [-0.11, 0.17, 10.9, 11.2, 11.4], "bonds_at_the_saddle": "C–H 1.60 Å", "log10_prefactor": 12.7}, {"step": "CH2* + H* → CH3*", "times": "4", "rev-vdW-DF2": [-0.42, 0.28, 9.5, 10.1, 10.5], "r²SCAN+rVV10": [-0.35, 0.28, 9.5, 10.0, 10.4], "optB88-vdW": [-0.51, 0.31, 9.2, 9.8, 10.2], "RPBE": [-0.71, 0.23, 10.0, 10.4, 10.8], "bonds_at_the_saddle": "C–H 1.61 Å", "log10_prefactor": 12.5}, {"step": "CH3* + H* → CH4*", "times": "4", "rev-vdW-DF2": [-0.52, 7.4, 8.3, 9.0], "r²SCAN+rVV10": [-0.54, 7.5, 8.4, 9.0], "optB88-vdW": [-0.59, 0.53, 7.0, 7.9, 8.7], "RPBE": [-0.87, 0.45, 7.8, 8.6, 9.2], "bonds_at_the_saddle": "C–H 1.68 Å", "log10_prefactor": 12.6}, {"step": "CH4* → CH4(g)", "times": "4", "rev-vdW-DF2": [0.13, 0.13, 11.5, 11.5, 11.5], "r²SCAN+rVV10": [0.15, 0.15, 11.2, 11.3, 11.3], "optB88-vdW": [0.16, 0.16, 11.1, 11.2, 11.2], "RPBE": [-0.08, 0.0, 13.0, 13.1, 13.0], "log10_prefactor": 12.6}]}]}, "competing_reactions": {"fastest_steps_of_each_reactant_and_ligand": {"Ru(EtCp)2*": [{"step": "Ru(EtCp)2* → Ru(EtCp)2(g)", "rev-vdW-DF2": [0.9, 0.9, 8.4, 10.0, 11.0], "r²SCAN+rVV10": [1.07, 1.07, 6.7, 8.5, 9.8], "optB88-vdW": [1.03, 1.03, 7.1, 8.9, 10.1], "RPBE": [-0.54, 0.0, 13.0, 13.1, 13.1], "log10_prefactor": 17.9}, {"step": "Ru(EtCp)2* + H* → Ru(EtCp)* + EtCpH*", "note": "Its top isn't a converged saddle, but is held where a learned potential's was.", "rev-vdW-DF2": [-1.05, 7.2, 8.0, 8.7], "r²SCAN+rVV10": [-1.1, 0.58, 6.1, 7.2, 7.9], "optB88-vdW": [-0.94, 0.41, 7.9, 8.6, 9.2], "RPBE": [-0.2, 0.36, 8.5, 9.1, 9.6], "log10_prefactor": 12.2}, {"step": "Ru(EtCp)2* → Ru(cyclo[C(CHCH3)CHCHCHCH])(EtCp)* + H*", "values": "as above"}], "SiH4*": [{"step": "SiH4* → SiH3* + H*, with no saddle by assumption", "values": "as above"}, {"step": "SiH4* → SiH3* + H*", "rev-vdW-DF2": [0.0, 0.35, 10.1, 10.7, 11.2], "r²SCAN+rVV10": [0.05, 0.44, 9.2, 9.9, 10.5], "optB88-vdW": [-0.03, 0.36, 10.1, 10.7, 11.2], "RPBE": [0.03, 0.41, 9.6, 10.3, 10.8], "bonds_at_the_saddle": "Si–H 3.26 Å", "log10_prefactor": 13.9}, {"step": "SiH4* → SiH4(g)", "rev-vdW-DF2": [1.57, 1.57, -0.4, 2.4, 4.4], "r²SCAN+rVV10": [1.78, 1.78, -2.7, 0.5, 2.8], "optB88-vdW": [1.37, 1.37, 1.7, 4.2, 5.9], "RPBE": [0.94, 0.94, 6.3, 7.9, 9.1], "log10_prefactor": 16.2}], "H2*": [{"step": "H2* → 2 H*", "values": "as above"}, {"step": "H2* → H2(g)", "values": "as above"}], "(EtCp)*": [{"step": "(EtCp)* → cyclo[C(CHCH3)CHCHCHCH]* + H*", "rev-vdW-DF2": [0.29, 0.56, 8.8, 9.7, 10.3], "r²SCAN+rVV10": [0.32, 0.62, 8.3, 9.2, 9.9], "optB88-vdW": [0.29, 0.56, 8.9, 9.7, 10.3], "RPBE": [0.25, 0.57, 8.8, 9.6, 10.2], "bonds_at_the_saddle": "C–H 1.67 Å", "log10_prefactor": 14.6}]}, "the_precursor_alone": {"about": "One dose and purge of the precursor on the clean face at 400 °C, in rev-vdW-DF2's simulation.", "gases_given_off_less_taken_up_per_nm2": {"H2(g)": 2.1, "Ru(EtCp)2(g)": -0.72, "cyclo[C(CHCH3)CHCHCHCH](g)": 0.065}, "left_on_each_nm2": {"Ru(cyclo[C(CHCH3)CHCHCHCH])*": 0.6, "cyclo[C(CCH2)CCHCHCH]*": 0.59, "C*": 0.14, "C2*": 0.12, "CCHCHCHC*": 0.1, "cyclo[CCCHCHCH]*": 0.076}, "one_of_its_routes": "Ru(EtCp)2(g) → Ru(cyclo[C(CHCH3)CHCHCHCH])* + cyclo[C(CCH2)CCHCHCH]* + 5/2 H2(g)", "steps": [{"step": "Ru(EtCp)2(g) → Ru(EtCp)2*", "values": "as above"}, {"step": "Ru(EtCp)2* → Ru(cyclo[C(CHCH3)CHCHCHCH])(EtCp)* + H*", "values": "as above"}, {"step": "Ru(cyclo[C(CHCH3)CHCHCHCH])(EtCp)* → Ru(EtCp)* + cyclo[C(CHCH3)CHCHCHCH]*", "values": "as above"}, {"step": "Ru(EtCp)* → Ru(cyclo[C(CHCH3)CHCHCHCH])* + H*", "values": "as above"}, {"step": "cyclo[C(CHCH3)CHCHCHCH]* → cyclo[C(CHCH2)CHCHCHCH]* + H*", "values": "as above"}, {"step": "cyclo[C(CHCH2)CHCHCHCH]* → cyclo[C(CCH2)CHCHCHCH]* + H*", "values": "as above"}, {"step": "cyclo[C(CCH2)CHCHCHCH]* → cyclo[C(CCH2)CCHCHCH]* + H*", "values": "as above"}, {"step": "2 H* → H2*", "times": "5/2", "values": "as above"}, {"step": "H2* → H2(g)", "times": "5/2", "values": "as above"}]}, "by_thermodynamics": {"about": "Each reactant's most favourable overall reaction by itself or with the film, whatever its rate, among the calculated solids and this network's gases, by rev-vdW-DF2's free energy at 300 °C.", "Ru(EtCp)2": {"reaction": "Ru(EtCp)2(g) → Ru(s) + 19/2 C(s) + 9/2 CH4(g)", "electronic energy, and free energy at 200, 300 and 400 °C with each gas at 1 bar, in eV": {"rev-vdW-DF2": [-4.77, -7.06, -7.48, -7.89], "r²SCAN+rVV10": [-4.83, -7.13, -7.55, -7.95], "optB88-vdW": [-4.96, -7.26, -7.68, -8.08], "RPBE": [-3.83, -6.12, -6.54, -6.95]}, "agreement": "The functionals agree on the sign at 300 °C, where they differ by up to 1.14 eV, or 16% of its mean size."}, "SiH4": {"reaction": "2 RuSi(s) + SiH4(g) → Ru2Si3(s) + 2 H2(g)", "electronic energy, and free energy at 200, 300 and 400 °C with each gas at 1 bar, in eV": {"rev-vdW-DF2": [-0.82, -1.31, -1.4, -1.49], "r²SCAN+rVV10": [-0.67, -1.16, -1.25, -1.34], "optB88-vdW": [-0.82, -1.3, -1.39, -1.49], "RPBE": [-0.56, -1.05, -1.14, -1.23]}, "agreement": "The functionals agree on the sign at 300 °C, where they differ by up to 0.26 eV, or 20% of its mean size."}, "H2": "none"}, "decomposition_in_the_gas": {"method": "Single points in Gaussian bases in our DFT code, on PBE0-D3(BJ) structures, for the single steps that a search with the learned potential OrbMol-v2 found likeliest. Saddles have transition-state theory's rates, and bonds that break without one a ceiling, from rejoining at every collision. The rates are for 10 Pa of the vapour in 100 Pa of N2, and are forward ones alone, so less is lost where the products rejoin. Surfaces, chains and routes of several steps aren't counted, and can be far faster. Against 5 measured rates of silanes' and aluminium alkyls' eliminations at high pressure, the rates were off by a mean factor of 18.1 in ωB97M-V, 19.8 in PBE0-D3(BJ) and 86.0 in r²SCAN-D4. As free-energy barriers, in ωB97M-V, 8 differences between them of over 0.2 eV (0.68 on average) were 29% off, and 100% had the right sign. So ωB97M-V missed our pass mark (tenfold, with differences under 50% off and 85% right in sign). No transition metal's rate was checked, nor the slowing at low pressure. These rates aren't in the simulation.", "Ru(EtCp)2": {"fastest_at_400_°C": "Ru(EtCp)2 → Ru(cyclo[C(CH2)CHCHCHCH])(EtCp) + CH3", "log10 of a ceiling on the calculated channels' forward rate per second at 200, 300 and 400 °C": {"ωB97M-V": [-18.3, -11.7, -7.0], "PBE0-D3(BJ)": [-16.8, -10.4, -5.9], "r²SCAN-D4": [-13.3, -7.5, -3.5], "ωB97M(2)": [-18.6, -11.9, -7.2], "CCSD(T)": [-17.8, -11.2, -6.6]}}, "SiH4": {"fastest_at_400_°C": "SiH4 → SiH2 + H2", "doubts": ["This molecule is one of the check's. At 837 °C and high pressure, ωB97M-V's rate for single molecules is 7.4 times too slow."], "log10 of the calculated channels' forward rate per second at 200, 300 and 400 °C": {"ωB97M-V": [-13.9, -9.4, -6.3], "PBE0-D3(BJ)": [-14.8, -10.2, -6.9], "r²SCAN-D4": [-15.2, -10.5, -7.2], "ωB97M(2)": [-14.9, -10.2, -7.0], "CCSD(T)": [-14.4, -9.8, -6.7]}}, "H2": {"fastest_at_400_°C": "H2 → 2 H", "log10 of a ceiling on the calculated channels' forward rate per second at 200, 300 and 400 °C": {"ωB97M-V": [-39.8, -31.6, -25.8], "PBE0-D3(BJ)": [-38.0, -30.1, -24.5], "r²SCAN-D4": [-39.4, -31.3, -25.6], "ωB97M(2)": [-39.8, -31.6, -25.8], "CCSD(T)": [-40.2, -31.9, -26.1]}}}}, "simulated_growth": {"about": "Simulated every 25 °C. Growth is the metal's atoms a nm² in the last cycle, and counts from 0.15. It's unlimited, as in chemical vapour deposition, if it's over 30 or if a dose of the precursor by itself still deposits over a quarter as much after 200 to 1,900 s of it, on the shared steps, which lack any traps or routes that this cycle's add. That deposit may then still be changing, by tenfold or more. What one reactant deposits otherwise is named at about that share, and etching is a net loss of the metal. Such rates assume an endless supply of gas. Self-limited growth needn't be saturated, since the cycle may clear the residues that stop a reactant by itself. A window is where growth is self-limited, the metal's share of the deposit is within 9 at.% of the film's, the precursor doesn't go on depositing with its residues, and no foreign solid is named. One is named only if it's favoured at the end of every dose (in unlimited growth, of the precursor's), among the elements and the incomplete set of compounds, nearly all binary, that were calculated. The face also has to hold over one atom a nm² of each of its foreign elements, even if only in whole ligands, so a solid may be favoured within a window too. Of several, the one that gains most for each of its atoms is named, though another may be more stable. All four functionals put every checked deposition from a halide, a carbonyl or RuO4 too far uphill, by about half of its enthalpy's mean size, so a lack of growth, or etching, may be false even where they agree.", "doubt": "Any metal from the precursor by itself grows at this compound face's rates, though it would soon cover the face, so such growth may be false. The precursor's carbon has no sink in the model's main runs, so any that stays shuts the face, and limits the growth by assumption. A lack of deposition by the precursor alone, or a window's upper end, is therefore no sign that it's stable. In the other limit, if its carbon can also become graphite with no barrier, which may be too easy, the precursor alone first goes on depositing at 400 °C in rev-vdW-DF2. Only bare C atoms and chains become graphite, so any other fragments can jam the face, and delay that by over 100 K.", "rev-vdW-DF2": {"outcomes": {"50 to 100 °C": "no growth of RuSi", "125 to 350 °C": "no growth of RuSi, with solid SiC favoured", "375 to 400 °C": "self-limited growth, off the film's composition, with solid SiC favoured", "425 to 650 °C": "self-limited growth, off the film's composition"}, "°C": [100, 150, 200, 250, 300, 350, 400], "Ru in a cycle": [0, 0, 0, 0, 0, 0.069, 0.43], "Si in a cycle": [0, 0, 0, 0, 0.0065, 0.1, 0.64], "Ru from the precursor alone, with no sink for its carbon": [0, 0, 0, 0, 0, 0.011, 0.0063], "Ru from the precursor alone, if its residues can form solids, and its carbon graphite, with no barrier": [0, 0, 0, 0, 0, 0.014, 0.2], "C left in broken ligands by its first dose": [9.8, 12, 12, 12, 11, 11, 9.6], "at_350_°C_where_the_cycles_give_no_growth": {"left_on_each_nm2": {"Si*": 14, "Ru(cyclo[C(CHCH3)CHCHCHCH])*": 1.3, "cyclo[C(CCH2)CCHCHCH]*": 0.053}, "most_limiting_step": "Ru(cyclo[C(CHCH3)CHCHCHCH])* → Ru* + cyclo[C(CHCH3)CHCHCHCH]*, in the dose and purge of SiH4. Its barrier on the bare face is 2.03 eV. Made ten times faster both ways, it raises the growth a few cycles later from 0.069 to 0.28, the most of 26 tried that pile up no residue. Over the last 20 of 200 more cycles the mean growth is 0.28 with that haste, and 0.069 without. It makes a bare adatom, which real growth may not need."}}, "r²SCAN+rVV10": {"outcomes": {"50 to 125 °C": "no growth of RuSi", "150 to 350 °C": "no growth of RuSi, with solid SiC favoured", "375 to 425 °C": "self-limited growth, off the film's composition, with solid SiC favoured", "450 to 650 °C": "self-limited growth, off the film's composition"}, "°C": [100, 150, 200, 250, 300, 350, 400], "Ru in a cycle": [0, 0, 0, 0, 0, 0.074, 0.42], "Si in a cycle": [0, 0, 0, 0, 0.0054, 0.11, 0.64], "Ru from the precursor alone, with no sink for its carbon": [0, 0, 0, 0, 0, 0.0098, 0.013], "Ru from the precursor alone, if its residues can form solids, and its carbon graphite, with no barrier": [0, 0, 0, 0, 0, 0.011, 0.065], "C left in broken ligands by its first dose": [8.5, 9.8, 15, 15, 15, 14, 14], "at_350_°C_where_the_cycles_give_no_growth": {"left_on_each_nm2": {"Si*": 14, "Ru(cyclo[C(CHCH3)CHCHCHCH])*": 1.8, "cyclo[C(CCH2)CCHCHCH]*": 0.18}, "most_limiting_step": "Ru(cyclo[C(CHCH3)CHCHCHCH])* → Ru* + cyclo[C(CHCH3)CHCHCHCH]*, in the dose and purge of SiH4. Its barrier on the bare face is 2.04 eV. Made ten times faster both ways, it raises the growth a few cycles later from 0.074 to 0.25, the most of 24 tried that pile up no residue. Over the last 20 of 200 more cycles the mean growth is 0.24 with that haste, and 0.074 without. It makes a bare adatom, which real growth may not need."}}, "optB88-vdW": {"outcomes": {"50 to 150 °C": "no growth of RuSi", "175 to 325 °C": "no growth of RuSi, with solid SiC favoured", "350 to 425 °C": "self-limited growth, off the film's composition, with solid SiC favoured", "450 to 650 °C": "self-limited growth, off the film's composition"}, "°C": [100, 150, 200, 250, 300, 350, 400], "Ru in a cycle": [0, 0, 0, 0, 0.019, 0.17, 0.67], "Si in a cycle": [0, 0, 0, 0, 0.028, 0.26, 1.0], "Ru from the precursor alone, with no sink for its carbon": [0, 0, 0, 0, 0, 0.023, 0.017], "Ru from the precursor alone, if its residues can form solids, and its carbon graphite, with no barrier": [0, 0, 0, 0, 0, 0.042, 0.62], "C left in broken ligands by its first dose": [8.5, 10, 11, 12, 11, 10, 6.9], "at_325_°C_where_the_cycles_give_no_growth": {"left_on_each_nm2": {"Si*": 14, "Ru(cyclo[C(CHCH3)CHCHCHCH])*": 1.0, "cyclo[C(CCH2)CCHCHCH]*": 0.64}, "most_limiting_step": "Ru(cyclo[C(CHCH3)CHCHCHCH])* → Ru* + cyclo[C(CHCH3)CHCHCHCH]*, in the dose and purge of SiH4. Its barrier on the bare face is 1.94 eV. Made ten times faster both ways, it raises the growth a few cycles later from 0.063 to 0.16, the most of 16 tried that pile up no residue. Over the last 20 of 200 more cycles the mean growth is 0.13 with that haste, and 0.063 without. It makes a bare adatom, which real growth may not need."}}, "RPBE": {"outcomes": {"50 to 650 °C": "no growth of RuSi"}, "°C": [100, 150, 200, 250, 300, 350, 400], "Ru in a cycle": [0, 0, 0, 0, 0, 0, 0], "Si in a cycle": [0, 0, 0, 0, 0, 0, 0], "Ru from the precursor alone, with no sink for its carbon": [0, 0, 0, 0, 0, 0, 0], "Ru from the precursor alone, if its residues can form solids, and its carbon graphite, with no barrier": [0, 0, 0, 0, 0, 0, 0], "C left in broken ligands by its first dose": [0, 0, 0, 0, 0, 0, 0], "at_400_°C_where_the_cycles_give_no_growth": {"left_on_each_nm2": {"Si*": 14}}}, "rev-vdW-DF2, if every adsorbate crowds every other": {"50 to 175 °C": "no growth of RuSi", "200 to 225 °C": "no growth of RuSi, with solid SiC favoured", "250 to 325 °C": "no growth of RuSi, with solid C favoured", "350 °C": "no growth of RuSi, with solid SiC favoured", "375 to 650 °C": "no growth of RuSi"}}, "one_simulated_cycle": {"about": "Cycle 10 of rev-vdW-DF2's simulation at 400 °C, on each nm². Only the largest amounts are given.", "doses": [{"dose": "Ru(EtCp)2", "gases_given_off_less_taken_up": {"H2(g)": 1.2, "Ru(EtCp)2(g)": -0.43, "cyclo[C(CHCH3)CHCHCHCH](g)": 0.055}, "left_after_its_purge": {"Si*": 14, "Ru(cyclo[C(CHCH3)CHCHCHCH])*": 0.65, "cyclo[C(CCH2)CCHCHCH]*": 0.52, "C*": 0.14, "C2*": 0.11, "CCHCHCHC*": 0.093}, "change_in_solids": {"Ru2Si3(s)": 0.068}}, {"dose": "SiH4", "gases_given_off_less_taken_up": {"H2(g)": 1.8, "SiH4(g)": -0.7, "cyclo[C(CHCH3)CHCHCHCH](g)": 0.027}, "left_after_its_purge": {"Si*": 14, "cyclo[C(CCH2)CCHCHCH]*": 0.66, "Ru(cyclo[C(CHCH3)CHCHCHCH])*": 0.42, "C*": 0.2, "C2*": 0.15, "CCHCHCHC*": 0.12}, "change_in_solids": {"Ru2Si3(s)": 0.11}}, {"dose": "H2", "gases_given_off_less_taken_up": {"H2(g)": -3.0, "CH4(g)": 0.84, "C2H4(g)": 0.57, "cyclo[C(CHCH3)CHCHCHCH](g)": 0.49, "SiH4(g)": 0.057, "C2H2(g)": 0.0055}, "left_after_its_purge": {"Si*": 14, "Ru(cyclo[C(CHCH3)CHCHCHCH])*": 0.35, "C*": 0.22, "CCHCHCHC*": 0.072, "cyclo[C(CCH2)CCHCHCH]*": 0.051}, "change_in_solids": {"Ru2Si3(s)": 0.035}}]}, "simulated_window_up_to_400_°C": {"rev-vdW-DF2": "none", "r²SCAN+rVV10": "none", "optB88-vdW": "none", "RPBE": "none", "agreement": "No functional has one.", "rev-vdW-DF2, if every adsorbate crowds every other": "none", "self-limited growth, without the window's other conditions": {"rev-vdW-DF2": "375 to 400 °C", "r²SCAN+rVV10": "375 to 400 °C", "optB88-vdW": "350 to 400 °C", "RPBE": "none"}}}